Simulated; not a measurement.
{"fragment": "Ta(CH3)", "formula": "TaCH3", "covered_by": "Ta*, 25 in the cell, or 17.9 a nm²", "face": "Al₃Ta(110)", "about": "Part of a network of reactions for the thermal atomic layer deposition of Al3Ta on itself. The slab was cut from the crystal at rev-vdW-DF2's lattice (a = 3.846, c = 8.550 Å), and is 8.1 Å thick, with its lowest 57% of atoms held and Al outermost. In rev-vdW-DF2 it had the lowest surface energy of 23 endings of 9 low-index faces that aren't polar, each in its smallest cell, at chemical potentials midway between those of the film's equilibria with its two neighbouring solids. In rev-vdW-DF2's tests of this slab with Cl, CO and an adatom, a finer k-mesh than the energies' moved an energy of adsorption by up to 0.01 eV (0.7%), a wider cell (where the site was the same) by 0.01 eV (0.6%), and more held layers by 0.04 eV (2.3%), where the percentages are of those energies' mean size.", "method": "Plane-wave PAW DFT in our DFT code. rev-vdW-DF2 made the structures and vibrations, from starts that learned potentials proposed, and r²SCAN+rVV10, optB88-vdW and RPBE are single points on those structures. optB88-vdW is close kin to rev-vdW-DF2, so their agreement shows little. RPBE has no dispersion, so it binds large fragments too weakly, to the slab and to each other. A star marks what is adsorbed. Energies are electronic, with no zero-point energy unless they say so. PET-MAD ran with D3 dispersion. The slab is Al66Ta18, with its lowest 48 atoms held, in a cell of 1.40 nm² by 27.5 Å, with a dipole correction. Its k-mesh is 2×2 shifted for structures and 3×3 for energies, which are extrapolated from a Gaussian smearing of 0.2 eV. Each energy had a search for lower electronic states. rev-vdW-DF2's also tested for a magnet, and the other methods have spin only where it found one. In a bond or a structure the slab's atoms are marked (s) and the layer's (l), and z is from the slab's highest atom under the layer alone. Atoms count as bonded within 1.22 times the sum of their covalent radii plus 0.1 Å, and hollows of different stacking aren't told apart. Wavenumbers are with the slab held still, so by the reduced mass the stretch of a bond to one of its atoms is too low, by up to about half where that atom is much the lighter. The layer is held still too, so the stretch of a heavy atom's bond to one of its light atoms can be several times too low. The layer serves as the surface. Its atoms stay near their places in the lowest arrangement found in which all touch the slab, and none of the slab's moves by over about 1.8 Å. Each energy is taken against that layer alone. Whatever the equation names is added to the whole layer. Whether such a layer would form, or last at a process's temperature, isn't tested here.", "the_layer_alone_in_rev-vdW-DF2": {"copies_by_their_bonds": {"Ta to 1 Al": 11, "Ta to 4 Al and 1 Ta": 6, "Ta to 5 Al": 6, "Ta to 2 Al": 2}, "contacts_of_bonding_length_between_copies": {"Ta–Ta": 77}, "it_rebuilds_the_face": "It moves atoms of the slab by up to about 1.1 Å."}, "known_errors": ["Against 9 binding energies of H, O and small molecules on Ru, Rh and Ir, derived from measurements, the mean absolute error was 0.33 eV (29% of the mean size) in rev-vdW-DF2, 0.49 (43%) in r²SCAN+rVV10, 0.33 (29%) in optB88-vdW and 0.29 (25%) in RPBE. In rev-vdW-DF2, all of them were too strong. RPBE's error is mostly that of NH₃ and two alkanes, which it binds too weakly or not at all. In rev-vdW-DF2, 7 differences between them of over 0.2 eV (0.61 on average) were 25% off, and 100% had the right sign. So rev-vdW-DF2 missed our pass mark (0.2 eV and 25%, with differences under 50% off and 85% right in sign). Trends between faces are barely tested. No measured case had a halogen, a precursor or a large ligand, or was on Mo or a compound.", "In all 26 whole reactions that were checked against tabulated enthalpies (of metal halides, carbonyls and RuO₄), all four methods put the way from the gaseous precursor to the film too far uphill, by a mean 1.6 to 1.9 eV a molecule (47% to 57% of the mean size). Their spread doesn't show this error, and how it's shared among the steps is unknown.", "That check is of clean faces. Among spectators only two values were checked, water's binding among O on Ru and CO's barrier to burning among O on Rh (with 0.44 of a layer, against the measured 0.5), and the mean absolute error was 0.18 eV (20% of the mean size) in rev-vdW-DF2, 0.33 (37%) in r²SCAN+rVV10, 0.18 (21%) in optB88-vdW and 0.27 (30%) in RPBE. These are too few for a pass.", "A lower arrangement may exist. A fragment that is no step's reactant has seldom had such a start.", "Of 161 random states and tops on covered faces, a search twice as long from another seed found one lower by over 0.1 eV for 29 (18%), by 1.12 eV at most, and only a higher one for 25. It found one for 1 of the 2 that had none.", "In 14 random cases with no spin in the narrower cells, VASP's r²SCAN+rVV10 gave the saddles' heights over their two ends within 0.008 eV of this program's on average (1.0% of their mean size), and 0.04 eV at worst."], "search": "The learned potential PET-MAD relaxed 40 starts, and then 16 changes to the lowest. Another learned potential relaxed the lowest again, with more starts. DFT relaxed 3 of the proposed structures.", "reaction": "Ta(solid) + CH4(g) → Ta(CH3)* + 0.5 H2(g)", "its_energy_eV": {"covered": {"r²SCAN+rVV10": -0.72, "optB88-vdW": -0.46, "RPBE": -0.07, "signs": "agree"}, "clean": {"rev-vdW-DF2": 2.06, "r²SCAN+rVV10": 2.16, "optB88-vdW": 1.98, "RPBE": 2.18}}, "rise_from_the_clean_face_eV": {"rev-vdW-DF2": -2.53, "r²SCAN+rVV10": -2.89, "optB88-vdW": -2.44, "RPBE": -2.24, "range": "0.65 eV, 26% of their mean size (0.45 eV without RPBE)", "signs": "agree"}, "in_rev-vdW-DF2": {"bonded": "Ta to 7 Ta; C to 1 Ta", "bonded_on_the_clean_face": "Ta to 5 Al and 1 Ta", "bonds_to_the_slab_Å": {"Ta1–Ta(l)": [2.68, 2.7, 2.74, 2.74, 3.07, 3.07, 3.46], "C2–Ta(l)": [2.29]}, "own_bonds_Å": {"Ta1–C2": 2.43, "C2–H3": 1.11, "C2–H4": 1.12, "C2–H5": 1.11}, "bader_charge_e": -0.29, "bader_charges_e": {"Ta1": 0.26, "C2": -0.53, "H3": 0.01, "H4": -0.04, "H5": 0.01}, "work_function_eV": {"the_layer_alone": 4.11, "with_it": 4.01}, "wavenumbers_cm-1": "83 87 119 129 144 222 386 479 559 1183 1311 1381 2743 2896 2948", "structure_Å": "Ta1 0.00 0.00 3.13; C2 -1.53 -0.01 5.02; H3 -1.97 0.89 5.49; H4 -0.46 0.00 5.37; H5 -1.95 -0.91 5.49; Ta(l) -1.70 2.26 1.93; Ta(l) 2.14 0.00 0.41; Ta(l) 1.03 2.20 1.88; Ta(l) -2.70 -0.01 3.05; Ta(l) -1.68 -2.27 1.94; Ta(l) -0.56 -0.01 0.51; Ta(l) 1.05 -2.20 1.88"}, "doubts": ["Some of these results are doubtful; see the notes after them."], "notes_on_the_results": {"doubts": ["Ta(CH3)* moves distant atoms of the slab or the layer by up to 0.93 Å, so its energy may include a change of the face itself."]}, "run_times": ["a search for a fragment's layers with the learned potential PET-MAD (114 atoms): 4,065 s on 16 vCPUs (AMD EPYC).", "anneals by molecular dynamics, and relaxations with a learned potential, and not DFT (109 atoms): 120 s on one shared H100.", "relaxations with a learned potential, and not DFT, 2 runs (109 to 114 atoms): 1 to 23 s each on one shared H100.", "rev-vdW-DF2 relaxation of a slab in our DFT code, 5 runs (109 to 114 atoms): 394 to 908 s each on 16 vCPUs (AMD EPYC, Intel Xeon).", "rev-vdW-DF2 single point on a slab in our DFT code, with a search for lower electronic states, 4 runs (109 to 114 atoms): 120 to 789 s each on 16 vCPUs (AMD EPYC, Intel Xeon).", "a search for a fragment's poses with the learned potential PET-MAD (114 atoms): 386 s on 16 vCPUs (AMD EPYC).", "r²SCAN+rVV10 single point on a slab in our DFT code, with a search for lower electronic states, 2 runs (109 to 114 atoms): 425 to 920 s each on 16 vCPUs (AMD EPYC, Intel Xeon).", "optB88-vdW single point on a slab in our DFT code, with a search for lower electronic states, 2 runs (109 to 114 atoms): 207 to 381 s each on 16 vCPUs (Intel Xeon).", "RPBE single point on a slab in our DFT code, with a search for lower electronic states, 2 runs (109 to 114 atoms): 102 to 157 s each on 16 vCPUs (Intel Xeon).", "rev-vdW-DF2 force constants of an adsorbate by finite differences in our DFT code (114 atoms): 2,910 s on 16 vCPUs (Intel Xeon)."]}